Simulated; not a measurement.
{"formula": "ScAl5", "space_group": "Cmmm", "property": "electric field gradients and quadrupole couplings", "method": {"name": "r²SCAN", "program": "dft", "known_error": "In our tests on 74 crystals, 83 quadrupole couplings of various elements lay typically 10% from the measured ones, and within 25% four times in five, though small ones can be far off."}, "notes": ["The gradients are for atoms at rest. Vzz is the tensor's principal value of largest size. A coupling is the size of eQVzz/h, for the isotope's tabulated quadrupole moment Q (Stone, IAEA, INDC(NDS)-0833, 2021). A site's number counts its element's sites in the structure's order."], "caution": "Some of these results are doubtful; see the notes after them.", "values": {"sites": {"Sc": {"Vzz_1e21_V_per_m2": 0.06, "asymmetry": 0.76, "isotope": "45Sc", "quadrupole_coupling_size_MHz": 0.333, "highest_NQR_line_MHz": 0.067}, "Al1": {"Vzz_1e21_V_per_m2": 2.36, "asymmetry": 0.03, "Vzz_axis": "along b", "isotope": "27Al", "quadrupole_coupling_size_MHz": 8.36, "highest_NQR_line_MHz": 2.51}, "Al2": {"Vzz_1e21_V_per_m2": -0.67, "asymmetry": 0.24, "Vzz_axis": "along a", "isotope": "27Al", "quadrupole_coupling_size_MHz": 2.37, "highest_NQR_line_MHz": 0.703}, "Al3": {"Vzz_1e21_V_per_m2": -1.14, "asymmetry": 0.54, "Vzz_axis": "along b", "isotope": "27Al", "quadrupole_coupling_size_MHz": 4.05, "highest_NQR_line_MHz": 1.16}}}, "structure": {"cell": {"a": 4.066, "b": 12.165, "c": 4.082}, "sites": [["Sc", "2a", 0, 0, 0], ["Al", "2c", 0.5, 0, 0.5], ["Al", "4i", 0, 0.3294, 0], ["Al", "4j", 0, 0.1704, 0.5]], "relaxed_in": "r²SCAN", "starting_structure": "a calculated one from the Alexandria database"}, "ground_state": {"method": "r²SCAN", "program": "dft", "energy_above_hull_meV_per_atom": 65, "magnetic_order": "none"}, "notes_on_the_results": {"notes": ["By Löwdin's projections, Al1's p orbital along the axis of Vzz holds 0.61 electrons, and the two across it 0.78 each on average; Al2's p orbital along the axis of Vzz holds 0.73 electrons, and the two across it 0.69 each on average; Al3's p orbital along the axis of Vzz holds 0.78 electrons, and the two across it 0.71 each on average. These counts move charge from anions to cations, so they compare only between sites with like neighbours, and to about 0.03 electron. In our tests an imbalance of under 0.2 electron followed the gradient poorly.", "At Sc, a coarser mesh of k-points may change the gradient by up to a quarter, or by 0.04 × 10²¹ V/m² where it is small."]}, "run_times": {"this_property": ["r²SCAN single point with electric field gradients (6 atoms, 3,900 k-points): 7 s on 16 vCPUs (AMD EPYC).", "r²SCAN single point with electric field gradients (6 atoms, 1,920 k-points): 15 s on 4 vCPUs (AMD EPYC).", "r²SCAN single point (6 atoms, 864 k-points): 11 s on 4 vCPUs (AMD EPYC).", "Together these used 3.6 vCPU-minutes."]}}